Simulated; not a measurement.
{"formula": "LiTl4F5", "space_group": "I4/m", "property": "effective masses", "method": {"name": "r²SCAN without spin–orbit coupling or phonons, as the bare bands' conductivity masses, averaged over each edge's carriers at 300 K", "program": "The DFT code and BoltzTraP2 26.3.1", "known_error": "In our tests against HSE06 with spin–orbit coupling, r²SCAN's mean masses were 8% off for the electrons of 12 semiconductors and 13% off for the holes of nine, which were mostly too light."}, "notes": ["A carrier's mass is the harmonic mean over directions.", "The distance to the next band is the least at one k-point, among the states within 0.1 eV of the edge.", "Spin–orbit coupling on its heavy atoms can change the masses markedly.", "The remaining notes are on the crystal's structure and ground state.", "Without spin–orbit coupling, the gap in r²SCAN of a halide of Tl or Pb is typically about 10% too narrow.", "With spin–orbit coupling a gap in r²SCAN is usually too narrow, so it needn't be nearer the real one than the gap without."], "structure": {"cell": {"a": 9.671, "c": 3.894}, "sites": [["Li", "2a", 0, 0, 0], ["Tl", "8h", 0.2304, 0.4394, 0], ["F", "2b", 0, 0, 0.5], ["F", "8h", 0.1381, 0.1668, 0]], "relaxed_in": "r²SCAN", "starting_structure": "a calculated one from the Alexandria database"}, "values": {"electron_mass_mₑ": 0.42, "electron_masses_by_direction_mₑ": {"in the ab plane": 0.36, "along c": 0.65}, "electron_density_of_states_mass_mₑ": 0.42, "effective_density_of_conduction_states_at_300_K_per_cm3": 6.9e+18, "conduction_bottom_at": "Γ", "distance_to_the_next_conduction_band_eV": 0.62, "hole_mass_mₑ": 1.2, "hole_masses_by_direction_mₑ": {"in the ab plane": 1.4, "along c": 0.97}, "hole_density_of_states_mass_mₑ": 1.2, "effective_density_of_valence_states_at_300_K_per_cm3": 3.5e+19, "valence_top_at": "Γ", "distance_to_the_next_valence_band_eV": 0.65}, "ground_state": {"method": "r²SCAN", "program": "dft", "energy_above_hull_meV_per_atom": 11, "magnetic_order": "none"}, "run_times": {"this_property": ["r²SCAN single point with band energies, 2 runs (10 atoms, 48 k-points): 10 s (bands at 53 k-points) and 10 s (bands at 46 k-points) on 4 vCPUs (Intel Xeon).", "r²SCAN single point with band energies, 4 runs (10 atoms, 48 k-points): from 5 s (bands at 125 k-points) to 10 s (bands at 320 k-points) on 16 vCPUs, summing to 27 s.", "BoltzTraP2, band interpolation and Boltzmann transport (10 atoms, 2 bands, 415 irreducible k-points): 20 s on 4 vCPUs (AMD EPYC).", "Together these used 9.9 vCPU-minutes."]}}